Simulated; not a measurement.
{"film": "amorphous In–Ga–Zn oxide (In:Ga:Zn = 10:1:1)", "defect": "one added H", "method": "Plane-wave PAW DFT in VASP 6.6.1, with the potentials In_d, Ga_d_GW, Zn, O and H, at 450 eV, in a periodic amorphous cell of about 72 metal atoms, made self-consistent at the one k-point (¼, ¼, ¼). Each run begins with a rough one in PBEsol, which in a charged cell gives a BRMIX warning, as it starts from neutral atoms. Every run is a single point at a structure that r²SCAN relaxed in our DFT code, in a cell that a learned potential had quenched. A defect's structure is a minimum from a search about one site. It needn't be the lowest there, nor its charge the stable one. The cell has one defect for about 100 O, and a uniform background cancels any charge. Its O are matched to the perfect film's by the least movement, which also names any vacant site, and a distance from the defect is from the nearest of that site and its H. r²SCAN and LAK are meta-GGAs, and HSE06 is a screened hybrid. A shift is a core electron's binding energy, as XPS sees it, less its element's mean in the perfect cell. An initial-state shift has no hole, and is that of the depth of r²SCAN's 1s level, for the metals too. A shift with the hole comes from the cost in total energy of taking an electron from one atom's O 1s, In 3d, Ga 2p or Zn 2p shell and out of the cell, while the valence electrons relax, without spin, and the atoms and the other core electrons are held. That cost less the 1s level's depth is set against its mean over eight O, or two atoms of that metal, drawn at random from the perfect cell, and the difference is added to the initial-state shift. A defect's cell is aligned with the perfect one on the levels of the half of the atoms that lie furthest from the defect. The atoms described are any hydroxyl's O, the nearest metal to any H on metal and, where electrons are trapped, the nearby metal or pair of metals whose spheres gain most s electrons in r²SCAN. Beside an H, those must also match the metals that hold the electrons in our DFT code. If that leaves no O or no metal, the most changed one is added, which is that within 4 Å whose 1s level the defect moves most, up or down. In, Ga and Zn count as bonded to O within 2.65, 2.35 and 2.5 Å, and to H within 2.45, 2.2 and 2.25, and H to O within 1.3.", "film's_making": "The film is modelled by 7 cubic, periodic and stoichiometric cells of 177 atoms, with no surface and no hydrogen of their own. A learned potential cooled each from a melt, at 30 K/ps from 1,900 to 700 K, at no pressure. Most compositions were cooled more slowly, but those like this one then tend to crystallise. 1 more of this film's cells was dropped for beginning to crystallise. r²SCAN relaxed the cells to zero pressure, though a cube keeps a shear stress of about 1 GPa, and aged them: it put a vacancy (neutral, and +2) or a proton at each O, or a hydride beside each metal atom, relaxed, undid that and relaxed again, and kept any form that was over 0.04 eV lower with no O–O or metal–metal bond. A wider search can still find lower ones. A sputtered or ALD film isn't made so, and its structure may differ.", "known_errors": "An initial-state shift can have the wrong sign beside a defect: in our first 450 or so defects, r²SCAN's hole added 0.4 to 1.0 eV at a hydroxyl, and took 0.3 to 1.0 eV from a metal with trapped electrons, 0.2 ± 0.1 from a hydride's metal and 0.1 ± 0.2 from an O beside a vacancy. Beside a charged defect that was alone, with no free carriers, the shifts would be roughly 0.2 eV higher for each positive charge and lower for each negative one, which can be 100% of them, and that isn't added. The few drawn atoms leave the zero of the shifts with a hole unsure by about 0.04 eV, or 8% of a shift of 0.5 eV. In five defects' cells, a cutoff of 600 eV or four k-points moved r²SCAN's shifts by at most 0.01 eV, or 2% of their mean size. Between gases, such shifts were within about 5% of those of PySCF with all electrons, though each metal had only two or three gases. No larger cell was tried, and no second code has repeated a film.", "lab_check": "Against hydroxyls' measured O 1s shifts in eight crystalline hydroxides and oxyhydroxides, r²SCAN's were 14% (0.16 eV) off on average, mostly too small, which passes our bar of 25%. LAK's and HSE06's were 12% off. In amorphous InGaZnO₄, ZnGa₂O₄ and ZnAl₂O₄, seven separations of O 1s from a metal's line, less the same in that metal's own oxide, were 92% (0.23 eV) off in r²SCAN, which misses that bar, though the sources themselves scatter by 0.1 to 0.3 eV. The shifts of metal–metal bonds in GaSe and InSe had the right sign and were 33% too small, but are too few for a test. No shift at a vacancy or a hydride was checked.", "series": "XPS shifts: added H atoms in amorphous In–Ga–Zn oxide (In:Ga:Zn = 10:1:1)", "cell": {"name": "cell 5, site 78", "atoms_with_no_defect": "In60 Ga6 Zn6 O105", "side_Å": 13.35, "film's_density_g/cm³": 6.57}, "charge": "+1", "hydrogen_is": "a hydroxyl", "atoms_within_4_Å_of_the_defect_or_described_below,_by_their_numbers_in_this_cell,_xyz_in_Å": "H 177: 0.00 0.00 0.00; O 77: 0.73 -0.49 0.40; O 170: -1.23 1.08 -2.02; O 112: -2.05 -1.55 -0.59; In 15: 2.45 -0.52 -0.89; In 23: 0.00 -2.15 1.59; O 138: 0.52 2.08 1.61; O 76: 1.00 -1.19 -2.36; In 34: 1.96 0.58 2.06; Zn 68: -2.82 0.08 -1.20; O 72: 1.59 2.14 -1.60; In 31: -0.32 2.85 -1.28; O 144: -2.89 0.98 0.79; O 78: 0.48 -0.65 3.08; In 51: -1.49 2.02 2.09; In 20: -0.80 -2.51 -1.98; O 156: 0.33 -3.31 -0.16; O 153: 3.26 0.94 0.39; In 22: -0.25 0.09 -3.61; O 161: -2.02 -2.39 1.99; O 98: -1.67 3.35 0.29; O 141: 3.16 -2.21 0.22", "atoms": [{"line": "O 1s of atom 77", "is": "a hydroxyl's O", "neighbours_(and_how_many_O_each_metal_has)": "In at 2.15 Å (5 O), In at 2.16 Å (5 O), In at 2.33 Å (6 O); H at 0.968 Å", "from_the_defect_Å": 0.97, "in_the_perfect_film": "In at 2.04 Å (6 O), In at 2.05 Å (5 O), In at 2.11 Å (6 O)", "moved_from_there_Å": 0.2, "initial-state_shift_in_r²SCAN_eV": 1.05, "of_which_the_change_from_the_perfect_film_eV": 1.67, "shift_with_the_hole_eV": {"r²SCAN": 1.99, "LAK": 2.12, "HSE06": 2.0}}, {"line": "In 3d of atom 23", "is": "the most changed metal within 4 Å", "neighbours": "O at 2.07, 2.09, 2.13, 2.16 and 2.17 Å; nearest metal Zn at 3.21 Å", "from_the_defect_Å": 2.67, "in_the_perfect_film": "O at 2.05, 2.09, 2.12, 2.15 and 2.27 Å; nearest metal Zn at 3.12 Å", "moved_from_there_Å": 0.13, "initial-state_shift_in_r²SCAN_eV": 0.05, "of_which_the_change_from_the_perfect_film_eV": 0.27, "shift_with_the_hole_eV": {"r²SCAN": 0.07, "LAK": 0.08, "HSE06": 0.09}}], "other_atoms_within_4_Å": {"columns": "the atom (and its neighbours), its distance from the defect in Å, its initial-state shift in r²SCAN, and the change in that from the perfect film, in eV", "rows": ["O 170 (In3Zn) 2.60 -0.12 0.04", "O 112 (In2Zn) 2.63 -0.61 0.05", "In 15 (5 O, was 6 O) 2.66 -0.09 0.15", "O 138 (In2Ga) 2.68 -0.08 0.00", "O 76 (In4) 2.83 0.33 0.09", "In 34 (6 O) 2.90 -0.29 0.19", "Zn 68 (5 O) 3.07 -0.21 0.05", "O 72 (In3, was In4) 3.11 -0.15 -0.22", "In 31 (5 O) 3.14 -0.13 -0.10", "O 144 (In3Zn) 3.15 -0.12 -0.01", "O 78 (In2Ga, was In2GaZn) 3.19 -0.23 0.04", "In 51 (5 O) 3.27 0.51 -0.05", "In 20 (6 O) 3.30 -0.32 0.09", "O 156 (In4) 3.33 0.37 0.10", "O 153 (In3, was In4) 3.42 -0.60 -0.41", "In 22 (6 O) 3.62 -0.19 0.01", "O 161 (In4) 3.71 0.19 0.01", "O 98 (In4) 3.76 0.47 -0.05", "O 141 (In3) 3.87 0.05 0.21"]}, "initial-state_shifts_in_r²SCAN_of_the_cell's_104_O_other_than_a_hydroxyl's": {"mean_change_from_the_perfect_film_of_the_12_within_4_Å_eV": -0.01, "greatest_eV": {"here": 0.91, "at_the_same_sites_in_the_perfect_film": 0.67}, "number_over_+0.8_eV": {"here": 1, "at_the_same_sites_in_the_perfect_film": 0}}, "rough_addition_to_the_shifts_beside_the_defect_if_it_were_alone,_with_no_background_or_free_carriers,_as_a_point_charge_in_the_film's_calculated_static_permittivity_eV": 0.17, "mean_seconds_for_one_hole_on_16_vCPUs,_with_the_last_two_starting_from_r²SCAN's_orbitals": {"the start in PBEsol": 292, "r²SCAN": 392, "LAK": 456, "HSE06": 2867}, "run_times": ["r²SCAN ground state, with core levels and field gradients, in VASP, 2 runs (177 to 178 atoms): 698 to 831 s each on 16 vCPUs (AMD EPYC).", "single points with a core hole in r²SCAN, then LAK, then HSE06, in VASP, 2 runs (178 atoms): 3,799 to 4,221 s each on 16 vCPUs (AMD EPYC).", "LAK ground state, with core levels and field gradients, in VASP (178 atoms): 1,012 s on 16 vCPUs (AMD EPYC).", "HSE06 ground state, with core levels and field gradients, in VASP (178 atoms): 3,221 s on 16 vCPUs (Intel Xeon)."]}